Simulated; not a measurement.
{"formula": "Ni6(P3O10)(P2O7)2", "space_group": "P2_1/m", "property": "band gap", "method": {"name": "HSE06, without phonons or spin–orbit coupling", "program": "dft", "known_error": "In our tests HSE06 and r²SCAN disagreed on which magnets are half-metals, as on Co₂MnSi and Co₂FeSi, and we have no test of one spin's gap against measurement."}, "notes": ["Those differ slightly, which adds to the error of any difference between the runs, and can by itself fail a check.", "HSE06 exaggerates a metal's splitting of the spins, and can make a half-metal of one that really has no such gap, or no moments.", "The calculation keeps the crystal's symmetry, so it could miss a gap that needs orbitals or charges to order, or atoms to pair.", "The remaining notes are on the crystal's structure and ground state.", "r²SCAN+U can choose the wrong magnetic order, or give one to a crystal that really has none."], "caution": "Some of these results are doubtful; see the notes after them.", "values": {"band_gap_eV": 0.0, "gap_of_one_spin_eV": 6.5, "sizes_of_the_largest_moments_within_atomic_spheres_μB": {"Ni": 1.82, "O": 0.16}}, "structure": {"cell": {"a": 5.225, "b": 26.331, "c": 6.305, "beta": 107.32}, "sites": [["Ni", "4f", 0.154, 0.1861, 0.2693], ["Ni", "4f", 0.2335, 0.0545, 0.6937], ["Ni", "4f", 0.1704, 0.5996, 0.092], ["P", "2e", 0.5879, 0.25, 0.1018], ["P", "4f", 0.2821, 0.1697, 0.8019], ["P", "4f", 0.3159, 0.0257, 0.2049], ["P", "4f", 0.2909, 0.6073, 0.6304], ["O", "2e", 0.3978, 0.25, 0.241], ["O", "2e", 0.8854, 0.25, 0.2092], ["O", "4f", 0.0899, 0.1651, 0.9431], ["O", "4f", 0.1582, 0.1938, 0.5817], ["O", "4f", 0.1471, 0.05, 0.9866], ["O", "4f", 0.1137, 0.5941, 0.3946], ["O", "4f", 0.1867, 0.0314, 0.3872], ["O", "4f", 0.1199, 0.6243, 0.776], ["O", "4f", 0.4312, 0.1197, 0.7923], ["O", "4f", 0.394, 0.5288, 0.1689], ["O", "4f", 0.3994, 0.5528, 0.7307], ["O", "4f", 0.4811, 0.1412, 0.3667], ["O", "4f", 0.5313, 0.2031, 0.9417]], "relaxed_in": "r²SCAN+U (U = 2.4 eV on Ni)", "starting_structure": "a calculated one from the Materials Project"}, "ground_state": {"method": "r²SCAN+U", "program": "dft", "energy_above_hull_meV_per_atom": 29, "band_gap_eV": 0.0, "magnetic_order": "ferromagnetic", "kind_of_order_is_decided_in_this_method": false}, "notes_on_the_results": {"notes": ["It is a half-metal in HSE06: the majority spin has a gap of 6.50 eV, with the Fermi level about 0.1 eV above the gap's lower edge.", "In r²SCAN+U it isn't a half-metal.", "HSE06's run for the gap ends with other moments than the ground state's: the net moment per formula unit goes from 11.95 to 13.00 μB.", "The remaining notes are on the crystal's structure and ground state.", "The magnetic order is undecided, since the lowest states are too close to rank with confidence.", "The ground state's Fermi level lies about 0.2 eV below a gap of about 3.4 eV, with 2 holes between them for every 74 atoms. A functional without exact exchange, or a high symmetry, can spread out a carrier that the real crystal traps.", "The crystal comes out as a metal with its U, which suits insulators: a U favours moments, and an order of charges or orbitals that would open a gap can be missed."]}, "run_times": {"this_property": ["HSE06 single point with band energies, 2 runs (74 atoms, 10 k-points, bands at 3 k-points, spin-polarised): 21 to 22 min each on 32 vCPUs (AMD EPYC).", "PBEsol+U single point, 2 runs (74 atoms, 9 k-points, spin-polarised): 24 s to 3.2 min each on 4 vCPUs (AMD EPYC).", "PBEsol+U search for the lowest filling of the orbitals (74 atoms, 9 k-points, spin-polarised, light settings): 19 min on 16 vCPUs (Intel Xeon Platinum 8259CL).", "PBEsol+U single point (74 atoms, 9 k-points, spin-polarised): 39 s on 4 vCPUs (AMD EPYC 9R45).", "PBEsol+U single point (74 atoms, 9 k-points, spin-polarised): 6.5 min on 4 vCPUs (Intel Xeon 6975P-C).", "Together these used 29 vCPU-hours."]}}